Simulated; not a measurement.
{"series": "dissociative adsorption, as the cover of the other sites changes (reaction: SbCl₃(g) → SbCl₂* + Cl*; crystal: Si; face: (001)-2×1; at the two atoms of one dimer (bare Si and bare Si))", "what_changes": "the cover of the other sites", "about": "These values are gathered from the members' own records, and the series may have further members that aren't given here. A pair of members is compared in the methods that have both. The methods disagree on it if two put it in opposite orders, each by more than any stated margin, and it's otherwise too close to tell if one is within that margin. Signs are counted likewise. A percentage is null where the mean size is within the margin. Agreement between methods doesn't show that they're right.", "quantities": [{"quantity": "the adsorption energy, in eV", "methods_and_checks": ["Plane-wave PAW DFT on slabs in the DFT code, with no zero-point terms. A learned potential proposed the structures, r²SCAN+rVV10 converged them, and any other method is a single point on those. This sort of step missed our check against measurements. Against 3 measured activation energies of hydrides' and HCl's sticking on Si(001) and Ge(001), with zero-point terms added and the lowest of our mechanisms for each, r²SCAN+rVV10 was off by 0.33 eV on average (98% of their mean size), and too low in each. On the same structures the error was 0.26 eV (77%) in HSE06-D3(BJ), 0.21 eV (62%) in rev-vdW-DF2, 0.19 eV (57%) in RPBE. An apparent activation energy of sticking is only a rough measure of the saddle's energy from the gas. RPBE has no dispersion term, so can put a state that dispersion binds, as it does a large adsorbed molecule, far too high. The methods' agreement is therefore also counted without it. A value “on a cluster” is a hybrid's on the slab, corrected to the named method on a cluster that is cut from it, and so isn't independent of that hybrid's."], "members": [{"member": "Cl", "r²SCAN+rVV10": -0.45, "HSE06-D3(BJ)": -0.64, "rev-vdW-DF2": -0.4, "RPBE": 0.33, "ωB97M-V on a cluster": -0.54}, {"member": "H", "r²SCAN+rVV10": -0.54, "HSE06-D3(BJ)": -0.81, "rev-vdW-DF2": -0.53, "RPBE": 0.36, "ωB97M-V on a cluster": -0.73}], "agreement": {"margin": 0.03, "all methods but RPBE and ωB97M-V on a cluster": {"on_each_member's_sign": {"agree": 2, "disagree": 0}, "on_each_pair's_order": {"agree": 1, "disagree": 0}}, "all methods": {"on_each_member's_sign": {"agree": 0, "disagree": 2}, "on_each_pair's_order": {"agree": 0, "disagree": 0, "too_close_to_tell": 1}}, "HSE06-D3(BJ) against r²SCAN+rVV10": {"on_each_member's_sign": {"agree": 2, "disagree": 0}, "on_each_pair's_order": {"agree": 1, "disagree": 0}, "mean_difference": -0.23, "mean_absolute_difference_as_percent_of_the_mean_size": 46.5, "mean_absolute_difference_in_changes_between_members_as_percent_of_their_mean_size": 88.9}, "rev-vdW-DF2 against r²SCAN+rVV10": {"on_each_member's_sign": {"agree": 2, "disagree": 0}, "on_each_pair's_order": {"agree": 1, "disagree": 0}, "mean_difference": 0.03, "mean_absolute_difference_as_percent_of_the_mean_size": 6.1, "mean_absolute_difference_in_changes_between_members_as_percent_of_their_mean_size": 44.4}, "RPBE against r²SCAN+rVV10": {"on_each_member's_sign": {"agree": 0, "disagree": 2}, "on_each_pair's_order": {"agree": 0, "disagree": 0, "too_close_to_tell": 1}, "mean_difference": 0.84, "mean_absolute_difference_as_percent_of_the_mean_size": 169.7, "mean_absolute_difference_in_changes_between_members_as_percent_of_their_mean_size": 133.3}, "ωB97M-V on a cluster against r²SCAN+rVV10": {"on_each_member's_sign": {"agree": 2, "disagree": 0}, "on_each_pair's_order": {"agree": 1, "disagree": 0}, "mean_difference": -0.14, "mean_absolute_difference_as_percent_of_the_mean_size": 28.3, "mean_absolute_difference_in_changes_between_members_as_percent_of_their_mean_size": 111.1}}}, {"quantity": "the reaction energy, in eV", "methods_and_checks": ["Plane-wave PAW DFT on slabs in the DFT code, with no zero-point terms. A learned potential proposed the structures, r²SCAN+rVV10 converged them, and any other method is a single point on those. This sort of step missed our check against measurements. Against 3 measured activation energies of hydrides' and HCl's sticking on Si(001) and Ge(001), with zero-point terms added and the lowest of our mechanisms for each, r²SCAN+rVV10 was off by 0.33 eV on average (98% of their mean size), and too low in each. On the same structures the error was 0.26 eV (77%) in HSE06-D3(BJ), 0.21 eV (62%) in rev-vdW-DF2, 0.19 eV (57%) in RPBE. An apparent activation energy of sticking is only a rough measure of the saddle's energy from the gas. RPBE has no dispersion term, so can put a state that dispersion binds, as it does a large adsorbed molecule, far too high. The methods' agreement is therefore also counted without it. A value “on a cluster” is a hybrid's on the slab, corrected to the named method on a cluster that is cut from it, and so isn't independent of that hybrid's."], "members": [{"member": "Cl", "r²SCAN+rVV10": -2.62, "HSE06-D3(BJ)": -2.89, "rev-vdW-DF2": -2.36, "RPBE": -0.97, "ωB97M-V on a cluster": -2.82}, {"member": "H", "r²SCAN+rVV10": -3.02, "HSE06-D3(BJ)": -3.31, "rev-vdW-DF2": -2.79, "RPBE": -1.79}], "agreement": {"margin": 0.03, "all methods but RPBE and ωB97M-V on a cluster": {"on_each_member's_sign": {"agree": 2, "disagree": 0}, "on_each_pair's_order": {"agree": 1, "disagree": 0}}, "all methods": {"on_each_member's_sign": {"agree": 2, "disagree": 0}, "on_each_pair's_order": {"agree": 1, "disagree": 0}}, "HSE06-D3(BJ) against r²SCAN+rVV10": {"on_each_member's_sign": {"agree": 2, "disagree": 0}, "on_each_pair's_order": {"agree": 1, "disagree": 0}, "mean_difference": -0.28, "mean_absolute_difference_as_percent_of_the_mean_size": 9.9, "mean_absolute_difference_in_changes_between_members_as_percent_of_their_mean_size": 5.0}, "rev-vdW-DF2 against r²SCAN+rVV10": {"on_each_member's_sign": {"agree": 2, "disagree": 0}, "on_each_pair's_order": {"agree": 1, "disagree": 0}, "mean_difference": 0.245, "mean_absolute_difference_as_percent_of_the_mean_size": 8.7, "mean_absolute_difference_in_changes_between_members_as_percent_of_their_mean_size": 7.5}, "RPBE against r²SCAN+rVV10": {"on_each_member's_sign": {"agree": 2, "disagree": 0}, "on_each_pair's_order": {"agree": 1, "disagree": 0}, "mean_difference": 1.44, "mean_absolute_difference_as_percent_of_the_mean_size": 51.1, "mean_absolute_difference_in_changes_between_members_as_percent_of_their_mean_size": 105.0}}}]}